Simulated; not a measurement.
{"material": "Fd-3m YRh₂(100) on P4/mmm TaRu(111)", "family": "joints between two conductors", "design": {"substrate": "TaRu", "film": "YRh2", "fit": 1}, "method": "One abrupt interface between two stoichiometric slabs in vacuum, at 0 K, with the film strained to the substrate. Indices are on the axes of each space group's standard setting. Each crystal was relaxed beforehand in r²SCAN+rVV10 in VASP. The learned potential PET-MAD ranked its faces and endings, and with D3 chose the arrangement, and but for magnetic metals and some other magnets set the film's thinning and inner displacements and each slab's far face, which DFT holds as they are. r²SCAN+rVV10 in our DFT code (PAW, 480 eV, dipole correction) relaxed up to 6 Å on each side of the interface, and the same atoms of each slab alone, for up to three pairs of endings. The values are those of the pair with the highest work of separation less the cost of its two cuts, which is the potential's less what the bare slabs gain in DFT.", "check_against_measurements": {"summary": "The works were compared with published values for 30 pairs. The 6 pairs of solid elements, whose values rest on estimated surface energies, were 0.27 J/m² off (root mean square), but the 24 of a metal on a carbide, nitride or boride, mostly measured as liquid drops and then raised by 28% (the median by which the solid metals' calculated surface energies exceed their liquids' measured surface tensions), were 1.3 J/m² too high on average, and their differences hardly beat predicting none (1.15 against 1.26 J/m²). The work functions of 41 faces, nearly all of elements, were 0.31 eV off, and 0.11 eV too low on average. Works between other compounds, and the distance, are unchecked. About a fifth of the library was added after this comparison: most of its magnets, ordered alloys and semimetals, every crystal of over 24 atoms, and those with Pr, Nd or a noble gas.", "properties": {"work of separation": {"bar": "missed, with an error in a change of 1.18 J/m², against a bar of 0.45 and 1.44 for predicting no change", "least_change_taken_as_resolved": "1.45 J/m²"}, "contact potential": {"bar": "missed, with an error in a change of 0.41 eV, against a bar of 0.30 and 0.82 for predicting no change", "least_change_taken_as_resolved": "0.45 eV"}}}, "warnings": ["Nothing tests how far the two crystals would react in time, or whether this interface could be grown. Other faces, endings or oxygen contents can give very different values."], "caution": "Some of these results are doubtful; see the notes after them.", "substrate": {"formula": "TaRu", "space_group": "P4/mmm", "lattice_lengths_A": [3.042, 3.042, 3.378], "face": "(111)", "cells_in_the_ending": 1, "outer_planes_before_relaxing": "Ta, Ru at 0.9 Å, Ta at 1.8 Å, Ru at 2.7 Å", "on_the_relaxed_bare_face": "each element's outermost atom lies at a depth of 0.0 Å for Ta and 0.8 Å for Ru", "bare_work_function_eV": 3.34}, "film": {"formula": "YRh2", "space_group": "Fd-3m", "lattice_lengths_A": [7.482, 7.482, 7.482], "face": "(100)", "cells_in_the_ending": 1, "outer_planes_before_relaxing": "Rh₂, Y at 0.9 Å, Rh₂ at 1.9 Å, Y at 2.8 Å", "on_the_relaxed_bare_face": "each element's outermost atom lies at a depth of 0.0 Å for Rh and 0.6 Å for Y", "note": "The lattice lengths are the unstrained crystal's, and the bare levels the strained film's.", "bare_work_function_eV": 4.32}, "fit": "3 cells of YRh₂(100) on 5 of TaRu(111), with [001] along [2-1-1], in 86.1 Å² and 133 atoms; the film is strained by +4.5% and −1.8% in the plane and −1.4% along its normal", "values": {"work_of_separation_J_per_m2": 4.5, "shortest_distance_across_A": 2.43, "contact_potential_eV": 0.99}, "standard_errors": {}, "definitions": {"work_of_separation_J_per_m2": "The energy to part the interface into two relaxed slabs, with the film still strained.", "shortest_distance_across_A": "The shortest distance between an atom of the substrate and one of the film.", "contact_potential_eV": "The film's work function less the substrate's, on the bare faces that join."}, "search": ["the learned potential PET-MAD, with D3's dispersion, relaxed 64 placings of 6 pairs of endings, and has a work of separation of 5.02 J/m² for this one", "TaRu ends, before relaxing and in one cell of its face, in Ta, Ru at 0.9 Å, Ta at 1.8 Å, Ru at 2.7 Å", "YRh₂ ends, before relaxing and in one cell of its face, in Rh₂, Y at 0.9 Å, Rh₂ at 1.9 Å, Y at 2.8 Å"], "other_endings": ["in the same DFT with YRh₂ ending in Rh, Y at 0.9 Å, Rh₂ at 1.9 Å, Y at 2.8 Å (the cut goes through a plane of Rh₂, and leaves it partly filled, with Rh), which ranks 0.25 J/m² behind: contact potential +0.41 eV and work of separation 4.39 J/m², with a bare work function of 3.75 eV for YRh₂ and Rh–Ta nearest across (its joined cell's furthest atom, of Ta, moved 1.77 Å; less sure, for a rearranged joined cell and the start of a reaction or of mixing)", "in the same DFT with TaRu ending in Ru, Ta at 0.9 Å, Ru at 1.8 Å, Ta at 2.7 Å and YRh₂ ending in Rh, Y at 0.9 Å, Rh₂ at 1.9 Å, Y at 2.8 Å (the cut goes through a plane of Rh₂, and leaves it partly filled, with Rh), which ranks 0.32 J/m² behind: contact potential −0.81 eV and work of separation 4.32 J/m², with a bare work function of 4.56 eV for TaRu, a bare work function of 3.75 eV for YRh₂ and Rh–Ta nearest across (its joined cell's furthest atom, of Rh, moved 1.87 Å; less sure, for a rearranged joined cell)"], "bonding": "shortest distance across 2.43 Å (Rh–Ta, the film's atom first); contacts within 1.17 times their covalent radii and 0.7 Å of both atoms' shortest: Rh–Ta 26.7 per nm² at 2.43–3.26 Å, Rh–Ru 10.4 per nm² at 2.58–3.18 Å, Y–Ta 7.0 per nm² at 3.07–3.74 Å, Y–Ru 2.3 per nm² at 3.10–3.16 Å", "structure": {"cell_A": [[6.453, 4.005, 0.0], [-8.604, 8.01, 0.0], [0.0, 0.0, 38.4]], "symbols": "Ru Ta Ru Ta Ru Ta Ru Ta Ru Ta Ru Ta Ru Ta Ru Ta Ru Ta Ru Ta Ru Ta Ru Ta Ru Ta Ru Ta Ru Ta Ru Ta Ru Ta Ru Ta Ru Ta Ru Ta Ru Ta Ru Ta Ru Ta Ru Ta Ru Ta Ru Ta Ru Ta Ru Ta Ru Ta Ru Ta Ru Ta Ru Ta Ru Ta Ru Ta Ru Ta Y Rh Rh Y Rh Rh Y Rh Rh Y Rh Rh Y Rh Rh Y Rh Rh Y Rh Rh Y Rh Rh Y Rh Rh Y Rh Rh Y Rh Rh Y Rh Rh Y Rh Rh Y Rh Rh Y Rh Rh Y Rh Rh Y Rh Rh Y Rh Rh Y Rh Rh Y Rh Rh Y Rh Rh", "substrate_atoms": 70, "positions_from_the_learned_potential_A": [[0.0, 9.85, 6.94], [-2.14, 11.26, 7.53], [-2.15, 8.55, 8.61], [0.0, 9.95, 9.35], [-2.15, 11.29, 10.28], [-2.15, 8.67, 11.25], [-6.45, 6.05, 12.12], [-2.15, 11.48, 13.02], [-2.12, 8.93, 14.03], [-6.47, 6.31, 14.89], [-2.19, 11.68, 15.69], [-2.18, 9.02, 16.88], [-6.48, 6.49, 17.42], [-4.41, 7.75, 18.81], [2.15, 5.85, 6.94], [0.01, 7.26, 7.53], [0.0, 4.55, 8.61], [2.15, 5.94, 9.35], [0.0, 7.29, 10.28], [0.0, 4.67, 11.25], [2.15, 6.05, 12.12], [0.0, 7.47, 13.02], [0.01, 4.93, 13.94], [2.24, 6.34, 14.85], [0.02, 7.71, 15.8], [0.09, 5.06, 16.6], [2.28, 6.59, 17.57], [-1.82, 3.53, 18.82], [-2.15, 5.85, 6.94], [-4.3, 7.26, 7.53], [-4.3, 4.55, 8.61], [-2.15, 5.94, 9.35], [-4.3, 7.29, 10.28], [-4.3, 4.67, 11.25], [-2.15, 6.05, 12.12], [-4.3, 7.47, 13.02], [-4.31, 5.0, 14.04], [-2.13, 6.34, 14.87], [-4.29, 7.68, 15.8], [-4.27, 5.14, 16.85], [-2.14, 6.46, 17.57], [0.13, 7.76, 18.52], [-4.3, 9.85, 6.94], [2.16, 3.25, 7.53], [-6.45, 8.55, 8.61], [-4.3, 9.95, 9.35], [2.15, 3.28, 10.28], [-6.45, 8.67, 11.25], [-4.3, 10.05, 12.12], [2.15, 3.47, 13.02], [-6.46, 8.88, 14.01], [-4.29, 10.19, 14.81], [2.12, 3.47, 15.53], [-6.51, 8.99, 16.91], [-4.32, 10.41, 17.26], [5.19, 4.34, 19.02], [0.0, 1.84, 6.94], [-2.14, 3.25, 7.53], [4.3, 4.55, 8.61], [0.0, 1.94, 9.35], [-2.15, 3.28, 10.28], [4.3, 4.67, 11.25], [-0.0, 2.04, 12.12], [-2.15, 3.47, 13.02], [4.27, 4.71, 13.83], [-0.13, 2.24, 14.78], [-2.13, 3.9, 15.85], [4.19, 5.15, 16.53], [-0.05, 2.34, 17.31], [2.21, 3.86, 18.1], [-0.3, 3.56, 31.46], [-0.88, 6.58, 30.71], [1.73, 5.88, 30.7], [-2.81, 4.23, 29.59], [0.06, 4.91, 28.93], [0.77, 7.55, 28.93], [-2.09, 6.9, 27.94], [0.95, 3.23, 27.03], [-1.54, 3.9, 27.02], [0.42, 6.24, 26.07], [-1.73, 8.24, 25.17], [-2.45, 5.57, 25.18], [-0.33, 3.53, 24.32], [-0.84, 6.59, 23.31], [1.6, 5.86, 23.31], [-2.86, 4.13, 22.43], [-0.15, 4.6, 21.62], [0.74, 7.62, 21.33], [-2.01, 6.8, 20.69], [0.84, 2.89, 19.9], [0.05, 5.35, 19.11], [-3.88, 10.24, 31.46], [4.13, 5.24, 30.71], [0.3, 0.54, 30.7], [2.21, 2.89, 29.59], [5.08, 3.57, 28.93], [-0.66, 2.21, 28.93], [2.93, 5.57, 27.94], [-2.64, 9.91, 27.03], [3.48, 2.56, 27.02], [5.44, 4.9, 26.07], [3.29, 6.9, 25.17], [2.57, 4.23, 25.18], [-3.86, 10.23, 24.33], [4.14, 5.16, 23.31], [0.2, 0.56, 23.27], [2.23, 2.84, 22.48], [5.02, 3.42, 21.47], [-1.21, 2.05, 21.09], [2.54, 5.6, 20.62], [-2.54, 9.87, 19.27], [3.43, 2.31, 19.68], [1.13, 8.9, 31.46], [-5.9, 7.91, 30.71], [-3.29, 7.22, 30.7], [-1.37, 9.57, 29.59], [-4.96, 6.24, 28.93], [-4.24, 8.89, 28.93], [-7.11, 8.24, 27.94], [-4.07, 4.57, 27.03], [-0.1, 9.24, 27.02], [-4.6, 7.57, 26.07], [1.85, 1.56, 25.17], [-1.02, 10.91, 25.18], [1.13, 8.9, 24.3], [-5.85, 7.94, 23.26], [-3.33, 7.3, 23.42], [-1.38, 9.59, 22.43], [-4.73, 6.15, 21.63], [-4.1, 8.71, 21.37], [-7.11, 8.26, 20.57], [-3.95, 4.82, 19.43], [-0.01, 9.77, 19.88]], "relaxed_positions_A": [[0.0, 9.85, 6.94], [-2.14, 11.26, 7.53], [-2.15, 8.55, 8.61], [0.0, 9.95, 9.35], [-2.15, 11.29, 10.28], [-2.15, 8.67, 11.25], [-6.45, 6.05, 12.12], [-2.15, 11.48, 13.02], [-2.13, 8.97, 14.04], [-6.46, 6.34, 14.91], [-2.18, 11.67, 15.71], [-2.17, 9.08, 16.89], [-6.41, 6.55, 17.52], [-4.38, 7.86, 18.79], [2.15, 5.85, 6.94], [0.01, 7.26, 7.53], [0.0, 4.55, 8.61], [2.15, 5.94, 9.35], [0.0, 7.29, 10.28], [0.0, 4.67, 11.25], [2.15, 6.05, 12.12], [0.0, 7.47, 13.02], [0.01, 4.78, 13.83], [2.17, 6.42, 14.8], [0.04, 7.91, 15.89], [0.14, 5.17, 16.47], [2.29, 6.64, 17.61], [-1.92, 3.62, 18.78], [-2.15, 5.85, 6.94], [-4.3, 7.26, 7.53], [-4.3, 4.55, 8.61], [-2.15, 5.94, 9.35], [-4.3, 7.29, 10.28], [-4.3, 4.67, 11.25], [-2.15, 6.05, 12.12], [-4.3, 7.47, 13.02], [-4.28, 5.1, 14.1], [-2.02, 6.39, 14.86], [-4.29, 7.73, 15.81], [-4.21, 5.2, 16.82], [-2.13, 6.55, 17.59], [0.16, 7.77, 18.53], [-4.3, 9.85, 6.94], [2.16, 3.25, 7.53], [-6.45, 8.55, 8.61], [-4.3, 9.95, 9.35], [2.15, 3.28, 10.28], [-6.45, 8.67, 11.25], [-4.3, 10.05, 12.12], [2.15, 3.47, 13.02], [-6.45, 8.88, 13.98], [-4.29, 10.2, 14.8], [2.11, 3.47, 15.53], [-6.53, 9.01, 16.88], [-4.34, 10.44, 17.27], [5.13, 4.42, 19.01], [0.0, 1.84, 6.94], [-2.14, 3.25, 7.53], [4.3, 4.55, 8.61], [0.0, 1.94, 9.35], [-2.15, 3.28, 10.28], [4.3, 4.67, 11.25], [0.0, 2.04, 12.12], [-2.15, 3.47, 13.02], [4.28, 4.71, 13.81], [-0.12, 2.24, 14.82], [-2.12, 3.91, 15.86], [4.17, 5.18, 16.42], [-0.06, 2.39, 17.39], [2.19, 3.94, 18.08], [-0.3, 3.63, 31.48], [-0.88, 6.64, 30.73], [1.73, 5.95, 30.72], [-2.8, 4.3, 29.61], [0.06, 4.97, 28.95], [0.78, 7.62, 28.95], [-2.09, 6.97, 27.96], [0.95, 3.3, 27.05], [-1.54, 3.96, 27.04], [0.42, 6.3, 26.09], [-1.73, 8.3, 25.19], [-2.45, 5.63, 25.2], [-0.33, 3.59, 24.32], [-0.85, 6.65, 23.37], [1.62, 5.94, 23.38], [-2.86, 4.2, 22.38], [-0.1, 4.71, 21.68], [0.76, 7.64, 21.46], [-2.0, 6.88, 20.67], [0.83, 2.92, 19.94], [-0.03, 5.31, 19.05], [-3.88, 10.3, 31.48], [4.14, 5.31, 30.73], [0.3, 0.61, 30.72], [2.22, 2.96, 29.61], [5.08, 3.64, 28.95], [-0.66, 2.28, 28.95], [2.93, 5.63, 27.96], [-2.63, 9.97, 27.05], [3.48, 2.63, 27.04], [5.44, 4.97, 26.09], [3.29, 6.97, 25.19], [2.57, 4.3, 25.2], [-3.88, 10.31, 24.35], [4.14, 5.26, 23.33], [0.2, 0.61, 23.3], [2.23, 2.89, 22.47], [5.02, 3.54, 21.5], [-1.27, 2.14, 21.07], [2.49, 5.67, 20.6], [-2.54, 9.95, 19.28], [3.43, 2.41, 19.72], [1.14, 8.97, 31.48], [-5.9, 7.98, 30.73], [-3.29, 7.28, 30.72], [-1.37, 9.63, 29.61], [-4.95, 6.31, 28.95], [-4.24, 8.95, 28.95], [-7.11, 8.3, 27.96], [-4.07, 4.63, 27.05], [-0.1, 9.3, 27.04], [-4.6, 7.64, 26.09], [1.86, 1.63, 25.19], [-1.02, 10.97, 25.2], [1.13, 8.96, 24.31], [-5.85, 8.02, 23.3], [-3.35, 7.34, 23.46], [-1.41, 9.66, 22.44], [-4.76, 6.27, 21.61], [-4.13, 8.78, 21.42], [-7.1, 8.31, 20.51], [-4.0, 4.95, 19.42], [-0.1, 9.69, 20.0]], "largest_force_eV_per_A": 0.061}, "notes_on_the_results": {"warnings": ["The joined cell has rearranged, moving an atom of Ta in TaRu by 1.5 Å and an atom of Rh in YRh₂ by 2.1 Å, and another search could end elsewhere.", "The crystals have begun to react or mix, and the values include that. These atoms have lost at least half of their shortest bonds to their own crystal, and are bonded to the other: 1 Rh of YRh₂ (from Rh to Ta)."]}, "run_times": ["structure search with the learned potential PET-MAD and D3 (133 atoms): 434 s on 16 vCPUs (AMD EPYC).", "r²SCAN+rVV10 relaxation of a slab in our DFT code, 7 runs (63 to 133 atoms): 112 to 858 s each on 16 vCPUs (Intel Xeon).", "r²SCAN+rVV10 single point of a slab in our DFT code, 3 runs (133 atoms): 237 to 346 s each on 60 vCPUs (Intel Xeon).", "r²SCAN+rVV10 single point of a slab in our DFT code, 4 runs (63 to 70 atoms): 98 to 341 s each on 16 vCPUs (Intel Xeon)."]}